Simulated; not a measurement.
{"material": "amorphous Si₁₉Te₈₁", "nominal_atomic_percent": {"Si": 19.0, "Te": 81.0}, "how_its_cells_were_made": "A learned potential (a NEP) cooled 6 melts of about 100 atoms (starting temperature 1200 K) at 0.7 K/ps, under 0.3 GPa, and another, PET-MAD, annealed them. VASP, in r²SCAN+rVV10 without spin, then relaxed each glass's atoms and volume at 0 K. The melts were cooled under a load, which was chosen to bring six trial glasses near their measured densities. So fast a quench leaves more disorder than a real glass has, and the composition may really crystallise or unmix.", "cells": 6, "density": {"method": "The volume that VASP's r²SCAN+rVV10 gave after the learned potential's quench.", "known_error": "It was about 4% under the measured density in 32 chalcogenide glasses and films.", "g_per_cm3": 4.99}, "thermal_conductivity": {"method": "Calculated by the harmonic theory of Allen and Feldman, in r²SCAN+rVV10 without spin, by our plane-wave PAW DFT code. That relaxed each cell's atoms again at its volume, to 0.003 eV/Å, and found its force constants by perturbation theory, at 300 eV and Γ. They were interpolated to 4×4×4 wavevectors, with the long-ranged forces of the Born charges. Those forces are left out in cells 1, 2, 3 and 5, where the filled and empty levels at that k-point, which may be a defect's, lie within 0.5 eV, and the levels there are smeared by 0.05 eV. A mode's diffusivity sums its couplings to the others by the heat flux, and we gave that sum's delta function a Gaussian's standard deviation of 0.28 to 0.3 meV, which is four spacings of the lower half of the modes. The modes have Bose–Einstein statistics, and the structure is frozen at every temperature. Anharmonicity, the long free paths of sound waves, any electrons' heat and a film's interfaces are left out.", "known_error": "It usually reads low, and it failed its check on changes. For about 35 chalcogenide glasses and films at room temperature, it gave a median of about 0.75 of the measured value, and 0.6 to 1.15 for eight in ten. Most bulk selenides read about 0.7, as did Ge₂Sb₂Te₅, the best-measured film, while one laboratory's films and two Te-rich glasses mostly read high. It followed the changes among bulk Ge–Ga–Se glasses, but among like tellurides it did worse than assuming none. Other temperatures are unchecked, and many such glasses soften or crystallise below 600 K.", "numerical_tests": "In tests on about ten chalcogenide cells, another k-point moved the value at 300 K by up to 4%, and the recommended 500 eV by about 1% at most. Leaving out the Born charges' forces lowered it by 2 to 6%. VASP's force constants, with our own sum, gave 7% more in one cell. Twice the atoms moved GeSe₂'s by −1 ± 3%.", "cautions": ["Some of these results are doubtful; see the notes after them."], "at_300_k_w_per_m_k": 0.114, "its_standard_error_over_the_cells": 0.002, "by_cell_at_300_k_w_per_m_k": {"1": 0.111, "2": 0.115, "3": 0.113, "4": 0.112, "5": 0.109, "6": 0.122}, "thermal_diffusivity_at_300_k_mm2_per_s": 0.105, "by_temperature_w_per_m_k": {"100 K": 0.108, "150 K": 0.111, "200 K": 0.113, "250 K": 0.113, "300 K": 0.114, "400 K": 0.114, "500 K": 0.115, "600 K": 0.115}, "notes_on_the_results": {"cautions": ["In cells 1, 4 and 6, some interpolated modes away from Γ are imaginary, and are left out.", "Cell 1: It had an imaginary mode of 3.5 cm⁻¹ at Γ, and was pushed along that and relaxed again."]}}, "minimum_thermal_conductivity": {"method": "Cahill and Pohl's formula, for comparison, with the speeds of sound from Voigt's averages of VASP's r²SCAN+rVV10 elastic constants. For those a learned potential proposed how the ions follow a strain.", "known_error": "It reads high. For about 35 chalcogenides, the value at 300 K was a median 1.3 times the measured one, and 1.1 to 2.1 for eight in ten. Such cells' Young's moduli average about 14% under the measured ones, so the speeds are probably a little low.", "longitudinal_and_transverse_speeds_km_per_s": [2.14, 1.15], "at_300_k_w_per_m_k": 0.22, "at_high_temperature_w_per_m_k": 0.23}, "thermodynamics": {"method": "Our harmonic sums over the same r²SCAN+rVV10 modes of our DFT code, at constant volume.", "known_error": "They weren't checked against measurements. They leave out anharmonicity, expansion, the glass transition and the configurational entropy.", "heat_capacity_j_per_g_k": {"100 K": 0.17, "150 K": 0.193, "200 K": 0.206, "250 K": 0.213, "300 K": 0.218, "400 K": 0.222, "500 K": 0.225, "600 K": 0.226}, "vibrational_entropy_at_300_k_j_per_k_and_mole_of_atoms": 46.1, "zero_point_energy_mev_per_atom": 24.4}, "vibrations": {"method": "Our sums over the same harmonic r²SCAN+rVV10 modes and Allen–Feldman diffusivities of our DFT code, with the cells pooled. A participation ratio is 1 where all atoms share a mode's energy equally.", "known_error": "They weren't checked against measurements. In four cells of various glasses, VASP's wavenumbers agreed within about 5 cm⁻¹ (root mean square). So small a cell describes the lowest band poorly, and overstates a localised mode's participation ratio.", "columns": ["per cent of the modes", "their mean diffusivity in mm²/s", "per cent of the conductivity at 300 K", "their mean participation ratio at Γ", "per cent of the infrared intensity at Γ, by the Born charges of cells 4 and 6"], "by_wavenumber_per_cm": {"0 to 50": [23.9, 0.25, 59.8, 0.41, 5.4], "50 to 100": [33.1, 0.103, 34.0, 0.36, 15.3], "100 to 150": [14.7, 0.024, 3.5, 0.14, 14.5], "150 to 200": [9.4, 0.013, 1.2, 0.08, 3.7], "200 to 250": [0.7, 0.001, 0.0, 0.04, 1.4], "250 to 300": [0.9, 0.001, 0.0, 0.03, 1.3], "300 to 350": [9.0, 0.01, 0.8, 0.05, 38.2], "350 to 400": [7.4, 0.012, 0.7, 0.05, 19.1], "400 to 450": [0.3, 0.0, 0.0, 0.03, 0.0], "450 to 500": [0.6, 0.0, 0.0, 0.02, 1.0], "500 to 550": [0.1, 0.0, 0.0, 0.02, 0.2]}}, "run_times": ["r²SCAN+rVV10 relaxation, perturbation theory and Allen–Feldman sums in our DFT code, 4 runs (100 atoms): 2,797 to 5,896 s each on 16 vCPUs (AMD EPYC).", "r²SCAN+rVV10 relaxation, perturbation theory with a field and Allen–Feldman sums in our DFT code, 2 runs (100 atoms): 2,774 to 2,800 s each on 16 vCPUs (AMD EPYC)."]}